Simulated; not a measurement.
{"formula": "HfZn16", "space_group": "Cmcm", "property": "relaxed structure and formation energy", "method": {"name": "r²SCAN", "program": "dft", "known_error": "On alloys and other crystals with few anions or none in our tests, it missed measured formation enthalpies by 0.05 eV per atom and volumes by 1.5% on average. Its competing phases and elements may have used any of our builds. Put on one zero, their energies agreed within 0.13 meV per atom in nine of ten, but about one magnetic run in fifty ended in another state."}, "notes": ["A learned potential took the relaxation's first steps, and DFT finished it. No distortion of lower symmetry was looked for, except any that an order of spins or orbitals brings, so the crystal may be unstable against one.", "The values with spin–orbit coupling rest on a further run, with no atom moved. All the others leave it out.", "The hull is built from a list of measured and predicted phases of these elements, in the same method. Most of those were relaxed by a learned potential and then loosely by DFT, which in a few left the potential's cell as it was.", "In our tests the cohesive energies of 22 transition metals missed by 0.4 eV per atom on average, and a compound carries its elements' errors in proportion.", "The states at the Fermi level are averaged over about 0.1 eV.", "A label such as Zn1 counts that element's sites, in the structure's order.", "The formation energy is relative to hcp Hf and hcp Zn.", "Our list of phases has no other structure of this formula, so none was compared.", "The relaxed crystal is itself among the listed phases, one from the Materials Project."], "values": {"formation_energy_eV_per_atom": -0.075, "energy_above_hull_meV_per_atom": 6, "cohesive_energy_eV_per_atom": 1.83, "band_gap_eV": 0.0, "states_at_fermi_level_per_eV_per_atom": 0.22, "unenhanced_sommerfeld_coefficient_mJ_per_K2_per_mol_of_atoms": 0.51, "density_g_per_cm3": 8.08, "volume_Å3_per_atom": 14.81, "magnetic_order": "none", "formation_energy_with_spin_orbit_eV_per_atom": -0.074, "band_gap_with_spin_orbit_eV": 0.0, "states_at_fermi_level_with_spin_orbit_per_eV_per_atom": 0.22, "dimensions_of_bonding": 3, "is_polar": false, "nearest_neighbours_Å": {"Zn–Zn": 2.48, "Hf–Zn": 2.79}, "neighbours": {"Hf": "15 Zn at 2.79 to 2.97 Å", "Zn1": "10 Zn (2 at 2.59, 4 at 2.60 and 4 at 2.85 Å) and 2 Hf at 2.97 Å [icosahedron]", "Zn2": "10 Zn (4 at 2.69, 4 at 2.75 and 2 at 3.04 Å) and 1 Hf at 2.79 Å", "Zn3": "11 Zn at 2.59 to 3.06 Å and 1 Hf at 2.85 Å", "Zn4": "12 Zn at 2.58 to 2.86 Å [distorted cuboctahedron]", "Zn5": "10 Zn at 2.48 to 3.04 Å and 1 Hf at 2.79 Å", "Zn6": "12 Zn at 2.49 to 3.09 Å and 1 Hf at 2.94 Å", "Zn7": "11 Zn at 2.58 to 3.09 Å and 1 Hf at 2.88 Å"}, "lowest_mixture_of_other_formulas": [{"formula": "HfZn12", "space_group": "I4/mmm", "share_of_atoms": 0.765, "formation_energy_eV_per_atom": -0.106, "structure_is_from": "Alexandria"}, {"formula": "Zn", "share_of_atoms": 0.235}], "energy_above_that_mixture_meV_per_atom": 6}, "structure": {"cell": {"a": 7.576, "b": 11.388, "c": 11.672}, "sites": [["Hf", "4c", 0, 0.0465, 0.25], ["Zn", "4a", 0, 0, 0], ["Zn", "4c", 0, 0.2912, 0.25], ["Zn", "8f", 0, 0.1769, 0.639], ["Zn", "8f", 0, 0.3787, 0.5322], ["Zn", "8g", 0.1637, 0.6463, 0.25], ["Zn", "16h", 0.1691, 0.1861, 0.0687], ["Zn", "16h", 0.1974, 0.4478, 0.135]], "relaxed_in": "r²SCAN", "before_relaxation": {"source": "a calculated one from the Materials Project", "space_group": "Cmcm", "cell": {"a": 7.639, "b": 11.409, "c": 11.587}, "sites": [["Hf", "4c", 0, 0.0471, 0.25], ["Zn", "4a", 0, 0, 0], ["Zn", "4c", 0, 0.2931, 0.25], ["Zn", "8f", 0, 0.1765, 0.6393], ["Zn", "8f", 0, 0.3776, 0.5306], ["Zn", "8g", 0.1634, 0.6465, 0.25], ["Zn", "16h", 0.169, 0.1856, 0.0681], ["Zn", "16h", 0.2001, 0.4488, 0.1339]]}}, "notes_on_the_results": {"notes": ["No lower state came from starting with parallel spins."]}, "run_times": {"relaxation_and_ground_state": ["The learned potential PET-MAD, first guess at the structure, which DFT may not use (34 atoms): 12 s on 4 vCPUs (Intel Xeon).", "r²SCAN single point (34 atoms, 18 k-points, spin-polarised): 36 s on 4 vCPUs (Intel Xeon).", "r²SCAN single point, 4 runs (34 atoms): from 13 s (75 k-points, light settings) to 35 s (75 k-points, spin-polarised, light settings) on 16 vCPUs (Intel Xeon), summing to 1.8 min.", "r²SCAN relaxation (34 atoms, 96 k-points, 6 steps): 83 s on 16 vCPUs (Intel Xeon).", "r²SCAN single point with band energies (34 atoms, 108 k-points, bands at 78 k-points): 3.1 min on 16 vCPUs (Intel Xeon).", "r²SCAN single point with density of states (34 atoms, 63 k-points, 504-point k-mesh for the density of states): 51 s on 16 vCPUs (Intel Xeon).", "r²SCAN+SOC single point with density of states (34 atoms, 63 k-points, 504-point k-mesh for the density of states): 2.6 min on 16 vCPUs (Intel Xeon).", "Together these used 2.6 vCPU-hours."]}}